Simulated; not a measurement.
{"formula": "MgZn2Se3", "space_group": "Cc", "property": "point defect", "of": {"defect": "Li on Mg's site"}, "method": {"name": "DD-RSH-CAM supercell at one k-point, with the atoms held where r²SCAN left them after a search in PBEsol, and corrected for its size", "program": "VASP 6.6.1, with our DFT code for the band gap and the permittivities, and pydefect 0.10.1 for the correction", "known_error": "Four deep acceptors' levels were 0.4 to 1.2 eV deeper than measured."}, "notes": ["Charges from +1 to −1 were calculated, in a supercell of 48 atoms whose images lie 10.8 Å apart. There, at one mean-value k-point, away from Γ, VASP relaxed nine defect structures with PBEsol, and then, with r²SCAN, the best at each charge that the defect held. A relaxation stops, often at its first step in the second functional, once it is predicted to gain under 4 meV more in the first or 8 meV in the second, and that gain is counted. One that runs out of steps may have up to 50 meV left. The size correction (after Kumagai and Oba) uses a static permittivity of 8.4 to 8.5 by axis.", "This Li has no valence electron left to give once the defect's charge is −1, so at +1 the further holes are on the host's atoms. Only the nearest neighbours are listed, so longer bonds may be left out.", "The remaining notes are on the crystal's structure and ground state.", "The gap in r²SCAN is typically 20 to 30% too narrow, by our tests."], "caution": "Some of these results are doubtful; see the notes after them.", "values": {"host_band_gap_eV": 3.52, "stable_charges": [1, -1], "further_charges_may_be_stable": true, "transition_levels": [{"charges": "+1/-1", "above_valence_band_eV": 0.51, "below_conduction_band_eV": 3.01}]}, "structure": {"cell": {"a": 7.051, "b": 12.238, "c": 7.042, "beta": 109.34}, "sites": [["Mg", "4a", 0, 0.0856, 0], ["Zn", "4a", 0.0007, 0.2527, 0.5005], ["Zn", "4a", 0.0019, 0.4172, 0.0005], ["Se", "4a", 0.37, 0.411, 0.1162], ["Se", "4a", 0.3714, 0.2432, 0.629], ["Se", "4a", 0.3861, 0.0824, 0.1296]], "relaxed_in": "r²SCAN", "starting_structure": "a calculated one from the Alexandria database"}, "ground_state": {"method": "r²SCAN", "program": "our DFT code", "energy_above_hull_meV_per_atom": 13, "magnetic_order": "none"}, "notes_on_the_results": {"notes": ["VASP then ran DD-RSH-CAM on three of the defect's structures and on the perfect cell, with the atoms held. Those are the states that were stable in r²SCAN or might become so, and the hybrid hasn't tested any other charge. The valence-band top is the perfect cell's highest level, moved by r²SCAN's step from its k-point to the true top, and the gap of 3.5 eV is DD-RSH-CAM's by our DFT code. DD-RSH-CAM's share of exact exchange falls from 100% at short range to 18% at long range, which is the inverse of the crystal's electronic permittivity, and is half way between at 0.4 Å.", "As the Fermi level rises through the gap, the defect's charge goes from +1 to −1. (+1/−1) lies 0.51 eV above the valence-band top and 3.01 eV below the conduction-band bottom. It takes more than one electron at once, but there the charge 0 lies 0.02 eV higher, so near that a negative U isn't shown.", "Counting from the valence-band top, the study from r²SCAN's energies, in HSE06's gap of 2.8 eV, has (0/−1) at 0.50 eV. That puts (0/−1) 2.28 eV below HSE06's conduction-band bottom. That study's energy at a charge of 0 isn't plain r²SCAN's, whose self-interaction tends to spread a carrier. The trapped hole's energy is taken from its orbital, as calculated in the same structure without that carrier.", "At a charge of −1, it has 4 Se at 2.50 Å, where Mg had 4 Se at 2.56 Å. At a charge of +1, it has 4 Se at 2.39 to 2.59 Å, where Mg had 4 Se at 2.56 Å, and lies 0.5 Å off the site, and one Se atom has moved 1.0 Å off its site, and two Se have formed a bond of 2.45 Å.", "With self-interaction taken out, the study in r²SCAN traps a hole 0.50 eV from the valence-band top, at a charge of 0. Methods can differ by half an eV or more on such a carrier, even on one structure.", "No starting structure put a second hole into the first one's distortion, so a state with two may lie lower than any here, which would deepen its level or add one."]}, "run_times": {"this_property": ["Our DFT code, r²SCAN DFPT permittivity and Born charges with their ground state (12 atoms, 60 k-points, 5×5×5 k-mesh for the density and further k-points of its own for the field's response): 1.7 min on 16 vCPUs (Intel Xeon).", "Our DFT code, RPA@r²SCAN dielectric matrix at one q-point with its ground state (12 atoms, 3 k-points, 1,196 empty bands, 150 eV screening cutoff): 59 s on 16 vCPUs (AMD EPYC).", "Our DFT code, DD-RSH-CAM single point (12 atoms, 36 k-points): 2.3 min on 16 vCPUs (Intel Xeon).", "Our DFT code, r²SCAN single point (12 atoms, 36 k-points): 13 s on 4 vCPUs (AMD EPYC).", "Our DFT code, HSE06 single point (12 atoms, 36 k-points): 69 s on 16 vCPUs (AMD EPYC).", "Our DFT code, r²SCAN single point with band energies (12 atoms, 4×4×4 k-mesh, bands at 4 k-points): 18 s on 4 vCPUs (AMD EPYC).", "Our DFT code, r²SCAN DFPT Γ-point phonons, permittivity and Born charges with their ground state (12 atoms, 60 k-points, 5×5×5 k-mesh for the density and further k-points of its own for the field's response): 1.8 min on 16 vCPUs (AMD EPYC).", "pydefect, finite-size charge corrections, 13 runs: 2 to 4 s each on 4 vCPUs (AMD EPYC), summing to 43 s.", "Its runs, timed or not, include those on the perfect crystal, and the semilocal search for the defect's structures."]}}